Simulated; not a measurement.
{"formula": "Y2FeNi3P4", "space_group": "P-4m2", "property": "magnetic ground state among collinear orders", "method": {"name": "r²SCAN", "program": "dft", "known_error": "On metals of V to Ni other than oxides and halides in our tests, it told rightly whether a magnet has a net moment or is an antiferromagnet in 82 of 96, made strong magnets' net moments 14% too large on average, and gave moments to 13 of 22 that have no magnetic order. Its competing phases and elements may have used any of our builds. Put on one zero, their energies agreed within 0.13 meV per atom in nine of ten, but about one magnetic run in fifty ended in another state."}, "notes": ["The moments are spins alone, and a site's is that within a sphere whose radius is about 0.4 of its atom's shortest bond.", "r²SCAN puts the magnetic metals Cr, Fe and Co too low in energy beside many of their compounds, so one that has been made can seem unstable, most of all where that element is among its competing phases.", "Plain r²SCAN's moments in the antiferromagnetic metals that we tested were about right where the measured ones are large, but 1 to 2 μB too high where those are about 2 μB or less. Plain r²SCAN also gives moments, small or large, to many metals that have no magnetic order."], "caution": "Some of these results are doubtful; see the notes after them.", "values": {"magnetic_order": "antiferromagnetic", "kind_of_order_is_decided_in_this_method": true, "net_moment_μB_per_formula_unit": 0.0, "site_moments_μB": {"Fe": [2.12, -2.12]}, "list_of_orders": [{"order": "the ground state's order (spins opposed in all of the Fe–Fe pairs at 3.97 Å and half at 9.05 Å)", "energy_meV_per_magnetic_atom": -83}, {"order": "spins opposed in all of the Fe–Fe pairs at 3.97 Å and none at 9.05 Å", "energy_meV_per_magnetic_atom": -75}, {"order": "spins opposed in all of the Fe–Fe pairs at 3.97 Å and all at 9.05 Å", "energy_meV_per_magnetic_atom": -74}, {"order": "parallel spins", "energy_meV_per_magnetic_atom": 0}]}, "structure": {"cell": {"a": 3.966, "c": 9.088}, "sites": [["Y", "2g", 0, 0.5, 0.2567], ["Fe", "1a", 0, 0, 0], ["Ni", "1b", 0.5, 0.5, 0], ["Ni", "2g", 0, 0.5, 0.6159], ["P", "1c", 0.5, 0.5, 0.5], ["P", "1d", 0, 0, 0.5], ["P", "2g", 0, 0.5, 0.8682]], "relaxed_in": "r²SCAN", "starting_structure": "a calculated one from the Alexandria database"}, "ground_state": {"method": "r²SCAN", "program": "dft", "energy_above_hull_meV_per_atom": 61}, "notes_on_the_results": {"notes": ["By their coarse meshes of k-points, the list's energies can be several meV off.", "Spins are opposed in all of the Fe–Fe pairs at 3.97 Å and in none at 5.61 Å.", "This is the lowest state found from 12 collinear starts. The list's distances and energies, per Fe, are from rougher runs with fewer k-points, on the structure relaxed from parallel spins. With the two compared states relaxed and with the full k-points, this state lies 79 meV per Fe below parallel spins. The list leaves out further states, from +1.7 up."]}}